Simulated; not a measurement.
{"formula": "Ba2In2O5", "space_group": "C2/c", "property": "infrared spectrum", "method": {"name": "r²SCAN, from the harmonic vibrations at Γ and the Born charges", "program": "dft", "known_error": "In our tests of r²SCAN on 200 measured infrared and Raman lines of 41 crystals, half of the frequencies were within 1.6% and nine in ten within 7%, soft ones worst, but no intensity was compared with a measurement."}, "notes": ["By symmetry, the optical modes are 8Ag + 10Bg, seen in Raman spectra alone; and 16Au + 17Bu, seen in infrared spectra alone.", "Only a few kinds of bond are examined in naming a mode's motion, so it may also stretch others.", "The lines are at their harmonic, transverse frequencies, and a negative one is imaginary. Stability away from Γ wasn't calculated. Intensities are areas, averaged over directions and for a mole of the formula as it's written. A relative one has the largest as 100, and is null where symmetry forbids the line. Brackets give the direction of the field that is absorbed. Only the main shares of the kinetic energy are given.", "The remaining notes are on the crystal's structure and ground state.", "The gap of an oxide of Zn, Cd, In or tetravalent Sn in r²SCAN is often half the real one."], "caution": "Some of these results are doubtful; see the notes after them.", "values": {"infrared_active_lines": 33, "strongest_line_cm-1": 238, "its_intensity_km_per_mol": 897, "total_intensity_km_per_mol": 6045, "highest_polar_longitudinal_frequency_cm-1": 666, "lines": [{"frequency_cm-1": -11, "symmetry": "Bu (⊥ b)", "relative_intensity": 2, "raman_active": false, "kinetic_energy": "O 58%, Ba 36%"}, {"frequency_cm-1": 15, "symmetry": "Au (∥ b)", "relative_intensity": 0, "raman_active": false, "kinetic_energy": "O 47%, Ba 44%"}, {"frequency_cm-1": 63, "symmetry": "Au (∥ b)", "relative_intensity": 4, "raman_active": false, "kinetic_energy": "Ba 67%, O 24%"}, {"frequency_cm-1": 63, "symmetry": "Bu (⊥ b)", "relative_intensity": 6, "raman_active": false, "kinetic_energy": "Ba 81%, O 17%"}, {"frequency_cm-1": 75, "symmetry": "Au (∥ b)", "relative_intensity": 2, "raman_active": false, "kinetic_energy": "Ba 82%"}, {"frequency_cm-1": 82, "symmetry": "Ag", "relative_intensity": null, "raman_active": true, "kinetic_energy": "Ba 86%"}, {"frequency_cm-1": 84, "symmetry": "Bg", "relative_intensity": null, "raman_active": true, "kinetic_energy": "Ba 59%, In 32%"}, {"frequency_cm-1": 87, "symmetry": "Au (∥ b)", "relative_intensity": 16, "raman_active": false, "kinetic_energy": "O 38%, Ba 35%, In 28%"}, {"frequency_cm-1": 94, "symmetry": "Bg", "relative_intensity": null, "raman_active": true, "kinetic_energy": "Ba 90%"}, {"frequency_cm-1": 97, "symmetry": "Bu (⊥ b)", "relative_intensity": 9, "raman_active": false, "kinetic_energy": "O 64%, Ba 29%"}, {"frequency_cm-1": 102, "symmetry": "Bu (⊥ b)", "relative_intensity": 1, "raman_active": false, "kinetic_energy": "Ba 81%"}, {"frequency_cm-1": 117, "symmetry": "Au (∥ b)", "relative_intensity": 6, "raman_active": false, "kinetic_energy": "Ba 50%, O 39%"}, {"frequency_cm-1": 117, "symmetry": "Bu (⊥ b)", "relative_intensity": 11, "raman_active": false, "kinetic_energy": "Ba 40%, O 34%, In 27%"}, {"frequency_cm-1": 121, "symmetry": "Ag", "relative_intensity": null, "raman_active": true, "kinetic_energy": "In 67%, O 25%"}, {"frequency_cm-1": 137, "symmetry": "Bu (⊥ b)", "relative_intensity": 10, "raman_active": false, "kinetic_energy": "Ba 66%, O 21%"}, {"frequency_cm-1": 144, "symmetry": "Au (∥ b)", "relative_intensity": 0, "raman_active": false, "kinetic_energy": "O 72%, In 22%"}, {"frequency_cm-1": 147, "symmetry": "Bg", "relative_intensity": null, "raman_active": true, "kinetic_energy": "In 65%, Ba 21%"}, {"frequency_cm-1": 148, "symmetry": "Bu (⊥ b)", "relative_intensity": 0, "raman_active": false, "kinetic_energy": "Ba 49%, In 38%"}, {"frequency_cm-1": 162, "symmetry": "Au (∥ b)", "relative_intensity": 0, "raman_active": false, "kinetic_energy": "O 39%, In 34%, Ba 26%"}, {"frequency_cm-1": 165, "symmetry": "Bu (⊥ b)", "relative_intensity": 0, "raman_active": false, "kinetic_energy": "O 61%, In 24%, Ba 15%"}, {"frequency_cm-1": 172, "symmetry": "Au (∥ b)", "relative_intensity": 6, "raman_active": false, "kinetic_energy": "In 43%, Ba 29%, O 28%"}, {"frequency_cm-1": 174, "symmetry": "Bg", "relative_intensity": null, "raman_active": true, "kinetic_energy": "In 67%, Ba 27%"}, {"frequency_cm-1": 192, "symmetry": "Ag", "relative_intensity": null, "raman_active": true, "kinetic_energy": "In 53%, O 46%"}, {"frequency_cm-1": 201, "symmetry": "Au (∥ b)", "relative_intensity": 21, "raman_active": false, "kinetic_energy": "O 56%, In 38%"}, {"frequency_cm-1": 202, "symmetry": "Ag", "relative_intensity": null, "raman_active": true, "kinetic_energy": "In 95%"}, {"frequency_cm-1": 210, "symmetry": "Au (∥ b)", "relative_intensity": 35, "raman_active": false, "kinetic_energy": "O 83%"}, {"frequency_cm-1": 211, "symmetry": "Bu (⊥ b)", "relative_intensity": 61, "raman_active": false, "kinetic_energy": "O 82%, In 17%"}, {"frequency_cm-1": 212, "symmetry": "Bg", "relative_intensity": null, "raman_active": true, "kinetic_energy": "In 66%, O 32%"}, {"frequency_cm-1": 212, "symmetry": "Ag", "relative_intensity": null, "raman_active": true, "kinetic_energy": "O 57%, In 38%"}, {"frequency_cm-1": 215, "symmetry": "Bu (⊥ b)", "relative_intensity": 63, "raman_active": false, "kinetic_energy": "O 69%, In 30%"}, {"frequency_cm-1": 238, "symmetry": "Bu (⊥ b)", "relative_intensity": 100, "raman_active": false, "kinetic_energy": "O 72%, In 21%"}, {"frequency_cm-1": 238, "symmetry": "Bg", "relative_intensity": null, "raman_active": true, "kinetic_energy": "O 69%, In 31%"}, {"frequency_cm-1": 275, "symmetry": "Au (∥ b)", "relative_intensity": 27, "raman_active": false, "kinetic_energy": "O 78%, In 21%"}, {"frequency_cm-1": 296, "symmetry": "Ag", "relative_intensity": null, "raman_active": true, "kinetic_energy": "O 71%, In 29%"}, {"frequency_cm-1": 302, "symmetry": "Bg", "relative_intensity": null, "raman_active": true, "kinetic_energy": "O 84%, In 16%"}, {"frequency_cm-1": 304, "symmetry": "Bu (⊥ b)", "relative_intensity": 34, "raman_active": false, "kinetic_energy": "O 86%"}, {"frequency_cm-1": 313, "symmetry": "Bu (⊥ b)", "relative_intensity": 30, "raman_active": false, "kinetic_energy": "O 96%"}, {"frequency_cm-1": 320, "symmetry": "Au (∥ b)", "relative_intensity": 0, "raman_active": false, "kinetic_energy": "O 99%"}, {"frequency_cm-1": 326, "symmetry": "Ag", "relative_intensity": null, "raman_active": true, "kinetic_energy": "O 99%"}, {"frequency_cm-1": 342, "symmetry": "Bu (⊥ b)", "relative_intensity": 2, "raman_active": false, "kinetic_energy": "O 100%", "motion": "stretches In–O"}, {"frequency_cm-1": 346, "symmetry": "Au (∥ b)", "relative_intensity": 0, "raman_active": false, "kinetic_energy": "O 92%"}, {"frequency_cm-1": 393, "symmetry": "Bg", "relative_intensity": null, "raman_active": true, "kinetic_energy": "O 92%"}, {"frequency_cm-1": 453, "symmetry": "Au (∥ b)", "relative_intensity": 3, "raman_active": false, "kinetic_energy": "O 97%", "motion": "stretches In–O"}, {"frequency_cm-1": 455, "symmetry": "Bg", "relative_intensity": null, "raman_active": true, "kinetic_energy": "O 97%", "motion": "stretches In–O"}, {"frequency_cm-1": 494, "symmetry": "Bu (⊥ b)", "relative_intensity": 70, "raman_active": false, "kinetic_energy": "O 96%", "motion": "stretches In–O"}, {"frequency_cm-1": 555, "symmetry": "Au (∥ b)", "relative_intensity": 68, "raman_active": false, "kinetic_energy": "O 95%", "motion": "stretches In–O"}, {"frequency_cm-1": 558, "symmetry": "Ag", "relative_intensity": null, "raman_active": true, "kinetic_energy": "O 95%", "motion": "stretches In–O"}, {"frequency_cm-1": 590, "symmetry": "Bu (⊥ b)", "relative_intensity": 65, "raman_active": false, "kinetic_energy": "O 93%", "motion": "stretches In–O"}, {"frequency_cm-1": 641, "symmetry": "Au (∥ b)", "relative_intensity": 19, "raman_active": false, "kinetic_energy": "O 95%", "motion": "stretches In–O"}, {"frequency_cm-1": 655, "symmetry": "Bg", "relative_intensity": null, "raman_active": true, "kinetic_energy": "O 96%", "motion": "stretches In–O"}, {"frequency_cm-1": 655, "symmetry": "Bu (⊥ b)", "relative_intensity": 0, "raman_active": false, "kinetic_energy": "O 100%", "motion": "stretches In–O"}]}, "structure": {"cell": {"a": 10.415, "b": 5.986, "c": 10.404, "beta": 113.13}, "sites": [["Ba", "4c", 0.25, 0.25, 0], ["Ba", "4e", 0, 0.2306, 0.25], ["In", "8f", 0.1385, 0.2297, 0.6383], ["O", "4a", 0, 0, 0], ["O", "4d", 0.25, 0.25, 0.5], ["O", "4e", 0, 0.7479, 0.25], ["O", "8f", 0.2011, 0.445, 0.2052]], "relaxed_in": "r²SCAN", "starting_structure": "a calculated one from the Materials Project"}, "ground_state": {"method": "r²SCAN", "program": "dft", "energy_above_hull_meV_per_atom": 34, "magnetic_order": "none"}, "notes_on_the_results": {"notes": ["The Born charges, as means over directions and each element's atoms, are 2.66 for Ba, 3.18 for In and −2.34 for O. A line's dipole needn't follow from the mean Born charges, since their principal values run from 2.23 to 3.32 for Ba, from 2.49 to 3.68 for In and from −3.11 to −1.73 for O.", "The lowest vibration at Γ, at 11i cm⁻¹, is too near zero to tell whether the crystal would distort.", "The remaining notes are on the crystal's structure and ground state.", "Another structure of this formula, one from the Materials Project in space group Ima2, lies 33 meV per atom below the crystal."]}, "run_times": {"this_property": ["r²SCAN DFPT Γ-point phonons, permittivity and Born charges with their ground state (18 atoms, 81 k-points, further k-points of its own for the field's response): 2.2 min on 16 vCPUs (AMD EPYC)."]}}